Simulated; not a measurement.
{"formula": "Zr2Co2Pd", "space_group": "P4/mbm", "property": "relaxed structure and formation energy", "method": {"name": "r²SCAN", "program": "dft", "known_error": "On magnetic metals in our tests, it missed measured formation enthalpies by 0.08 eV per atom and volumes by 2% on average. Its competing phases and elements may have used any of our builds. Put on one zero, their energies agreed within 0.13 meV per atom in nine of ten, but about one magnetic run in fifty ended in another state."}, "notes": ["A learned potential took the relaxation's first steps, and DFT finished it. No distortion of lower symmetry was looked for, except any that an order of spins or orbitals brings, so the crystal may be unstable against one.", "The hull is built from a list of measured and predicted phases of these elements, in the same method. Most of those were relaxed by a learned potential and then loosely by DFT, which in a few left the potential's cell as it was.", "In our tests the cohesive energies of 22 transition metals missed by 0.4 eV per atom on average, and a compound carries its elements' errors in proportion.", "The states at the Fermi level are averaged over about 0.1 eV.", "The formation energy is relative to ω-Zr (lower in r²SCAN than its usual form), ferromagnetic fcc Co (lower in r²SCAN than its usual form) and fcc Pd (ferromagnetic in r²SCAN, unlike the real metal; the moments lower that metal by about 10 meV per Pd atom).", "Our list of phases has no other structure of this formula, so none was compared.", "r²SCAN puts the magnetic metals Cr, Fe and Co too low in energy beside many of their compounds, so one that has been made can seem unstable, most of all where that element is among its competing phases. In our tests, the formation energies of CoSb, Co₂P, Zr₂Co, HfCo₂, FeGe, FeSi and Cr₃Si lay about 0.1 to 0.2 eV per atom above measured ones, but those of Pt's alloys with Cr or Fe (CrPt₃, FePt, FePt₃ and Fe₃Pt) lay about as far below.", "r²SCAN can give a metal moments that are too large, or that the real one lacks, and can choose the wrong order."], "caution": "Some of these results are doubtful; see the notes after them.", "values": {"formation_energy_eV_per_atom": -0.36, "energy_above_hull_meV_per_atom": 85, "cohesive_energy_eV_per_atom": 5.35, "band_gap_eV": 0.0, "states_at_fermi_level_per_eV_per_atom": 0.6, "unenhanced_sommerfeld_coefficient_mJ_per_K2_per_mol_of_atoms": 1.41, "density_g_per_cm3": 8.44, "volume_Å3_per_atom": 16.01, "magnetic_order": "antiferromagnetic", "kind_of_order_is_decided_in_this_method": false, "net_moment_μB_per_formula_unit": 0.0, "dimensions_of_bonding": 3, "is_polar": false, "nearest_neighbours_Å": {"Co–Co": 2.35, "Zr–Co": 2.58, "Co–Pd": 2.79}, "neighbours": {"Zr": "6 Co (2 at 2.58 and 4 at 2.69 Å), 4 Pd at 3.05 Å and 2 Zr at 3.28 Å", "Co": "1 Co at 2.35 Å, 6 Zr (2 at 2.58 and 4 at 2.69 Å) and 2 Pd at 2.79 Å", "Pd": "4 Co at 2.79 Å, 8 Zr at 3.05 Å and 2 Pd at 3.28 Å"}, "lowest_mixture_of_other_formulas": [{"formula": "ZrCo", "space_group": "Pm-3m", "share_of_atoms": 0.62, "formation_energy_eV_per_atom": -0.318, "structure_is_from": "the Materials Project"}, {"formula": "ZrPd3", "space_group": "P6_3/mmc", "share_of_atoms": 0.267, "formation_energy_eV_per_atom": -0.847, "structure_is_from": "the Materials Project"}, {"formula": "Zr6Co23", "space_group": "Fm-3m", "share_of_atoms": 0.114, "formation_energy_eV_per_atom": -0.195, "structure_is_from": "the Materials Project"}], "energy_above_that_mixture_meV_per_atom": 85}, "structure": {"cell": {"a": 6.99, "c": 3.276}, "sites": [["Zr", "4g", 0.1797, 0.6797, 0], ["Co", "4h", 0.3814, 0.8814, 0.5], ["Pd", "2b", 0, 0, 0.5]], "relaxed_in": "r²SCAN", "before_relaxation": {"source": "a calculated one from the Alexandria database", "space_group": "P4/mbm", "cell": {"a": 6.849, "c": 3.42}, "sites": [["Zr", "4g", 0.1751, 0.6751, 0], ["Co", "4h", 0.3761, 0.8761, 0.5], ["Pd", "2b", 0, 0, 0.5]]}}, "notes_on_the_results": {"notes": ["The magnetic order is undecided, since the lowest states are too close to rank with confidence."]}, "run_times": {"relaxation_and_ground_state": ["The learned potential PET-OMat, first guess at the structure, which DFT may not use (10 atoms): 13 s on 4 vCPUs (Intel Xeon).", "r²SCAN single point, 8 runs (10 atoms): from 12 s (72 k-points, spin-polarised) to 50 s (256 k-points, spin-polarised, light settings) on 4 vCPUs (AMD EPYC), summing to 3.6 min.", "r²SCAN single point, 7 runs (spin-polarised): from 15 s (20 atoms, 128 k-points, light settings) to 29 s (40 atoms, 64 k-points, light settings) on 16 vCPUs (AMD EPYC), summing to 2.3 min.", "r²SCAN relaxation, 3 runs (spin-polarised): from 13 s (10 atoms, 224 k-points, 5 steps) to 83 s (40 atoms, 64 k-points, 6 steps) on 16 vCPUs (AMD EPYC), summing to 1.9 min.", "r²SCAN single point, 2 runs (20 atoms, spin-polarised, light settings): 38 s (160 k-points) and 1.9 min (128 k-points) on 16 vCPUs (AMD EPYC).", "r²SCAN single point with band energies (10 atoms, 550 k-points, bands at 246 k-points, spin-polarised): 27 s on 16 vCPUs (AMD EPYC).", "Together these used 2.2 vCPU-hours."]}}